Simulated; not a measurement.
{"formula": "CaAs", "space_group": "P6_3/mmc", "property": "plasma frequency and Fermi velocity", "method": {"name": "r²SCAN+rVV10", "program": "The DFT code and BoltzTraP2 26.3.1", "known_error": "In our tests on 28 metals, its plasma frequencies missed the measured ones by 13% in the median and were mostly too high, most of all in the magnets Fe and FeSn, at 1.7 and 2.6 times the measured."}, "notes": ["The remaining notes are on the crystal's structure and ground state.", "A measured crystal that otherwise matches it is reported with a distortion to a lower symmetry, which the calculated one lacks."], "caution": "Some of these results are doubtful; see the notes after them.", "values": {"plasma_frequency_eV": null, "rms_fermi_velocity_1e5_m_per_s": null, "resistivity_times_mean_free_path_1e-16_ohm_m2": null}, "structure": {"cell": {"a": 4.557, "c": 5.729}, "sites": [["Ca", "2c", "1/3", "2/3", 0.25], ["As", "2a", 0, 0, 0]], "relaxed_in": "r²SCAN+rVV10", "starting_structure": "a calculated one from the Alexandria database"}, "ground_state": {"method": "r²SCAN+rVV10", "program": "dft", "energy_above_hull_meV_per_atom": 27, "magnetic_order": "none"}, "notes_on_the_results": {"notes": ["The sums over the Fermi surface are at 300 K, without spin–orbit coupling. The plasma frequency is Drude's, unscreened. All electrons are taken to have one mean free path λ, which isn't calculated. Correlations that make electrons heavier are left out. The figures below failed a check, so they are only a guide, and aren't given as values.", "The plasma frequency is 1.13 eV in the ab plane and 9.17 along c, with a root mean square of 5.37. The root-mean-square velocity is 12.5 × 10⁵ m/s. On their own k-mesh, these sums have 0.18 states per eV and atom at the Fermi level.", "The resistivity times λ is 140 × 10⁻¹⁶ Ω m² in the ab plane and 10.2 along c, with a harmonic mean of 26.8.", "These figures aren't quite converged: between the two densest k-meshes that were used, the lowest, the middle and the highest plasma frequency differ by 0.01, 0.01 and 0.37 eV, and their root mean square by 4%.", "These figures fail our check of the slopes at some points, where the interpolated ones are about 15% too steep.", "The remaining notes are on the crystal's structure and ground state.", "The crystal lies 27 meV per atom above another structure of this formula, a measured one (COD 1537450) in space group P-62m."]}, "run_times": {"this_property": ["r²SCAN+rVV10 single point with band energies, 10 runs (4 atoms): from 6 s (294 k-points, bands at 70 k-points) to 14 s (448 k-points, bands at 320 k-points) on 4 vCPUs, summing to 1.7 min.", "r²SCAN+rVV10 single point with band energies, 18 runs (4 atoms): from 6 s (294 k-points, bands at 396 k-points) to 23 s (294 k-points, bands at 3,600 k-points) on 16 vCPUs, summing to 4.6 min.", "BoltzTraP2, band interpolation and Boltzmann transport, 5 runs (4 atoms, 3 bands): from 5 s (70 irreducible k-points) to 72 s (2,618 irreducible k-points) on 4 vCPUs (AMD EPYC), summing to 1.7 min.", "BoltzTraP2, band interpolation and Boltzmann transport, 2 runs (4 atoms, 3 bands): 5.4 min (7,200 irreducible k-points) and 23 min (14,430 irreducible k-points) on 32 vCPUs.", "Together these used 17 vCPU-hours."]}}